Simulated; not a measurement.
{"formula": "Na2S5", "space_group": "Pnma", "property": "dielectric response", "method": {"name": "r²SCAN perturbation theory, at 0 K", "program": "dft", "known_error": "In our tests against measurements, in r²SCAN, electronic permittivities of main-group and closed-shell compounds were typically 4% too high (65 crystals), and static ones under 20 were 4% off (85, mostly measured at room temperature)."}, "notes": ["The indices and the reflectance, at normal incidence, hold well below the gap and above the vibrations, and the polarisability is by Clausius and Mossotti's relation. A single permittivity is a mean over directions, and the single index and the reflectance follow from the mean electronic permittivity. The principal indices are listed lowest first, and the birefringence is their spread.", "Tensors have x along a and y in the plane of a and b, and a Born tensor is that of the atom at its site's listed position, with a row for each direction of the field. An element's sites are numbered in the structure's order.", "The listed frequencies are harmonic, at Γ and transverse, with each degenerate set given once. Stability away from Γ wasn't calculated.", "The remaining notes are on the crystal's structure and ground state.", "The gap in r²SCAN is typically 20 to 30% too narrow, by our tests."], "structure": {"cell": {"a": 7.689, "b": 14.558, "c": 5.806}, "sites": [["Na", "4a", 0, 0, 0], ["Na", "4c", 0.0542, 0.25, 0.2085], ["S", "4c", 0.3591, 0.25, 0.7252], ["S", "8d", 0.0424, 0.6342, 0.3877], ["S", "8d", 0.2031, 0.6027, 0.6617]], "relaxed_in": "r²SCAN", "starting_structure": "a measured one from the Crystallography Open Database"}, "values": {"static_permittivity": 6.31, "electronic_permittivity": 3.99, "ionic_permittivity": 2.32, "refractive_index": 2.0, "principal_refractive_indices": [1.866, 2.028, 2.091], "birefringence": 0.225, "reflectance_below_the_gap": 0.111, "electronic_polarisability_Å3_per_formula_unit": 19.4, "static_permittivity_tensor": [[5.42, 0, 0], [0, 6.97, 0], [0, 0, 6.53]], "electronic_permittivity_tensor": [[3.48, 0, 0], [0, 4.37, 0], [0, 0, 4.11]], "born_charges_e": [{"site": "Na1", "mean": 1.28, "tensor": [[1.1, 0.02, 0.16], [0.03, 1.52, 0.09], [-0.22, -0.05, 1.22]]}, {"site": "Na2", "mean": 1.01, "tensor": [[1.14, 0, -0.16], [0, 0.69, 0], [-0.18, 0, 1.21]]}, {"site": "S1", "mean": 0.04, "tensor": [[0.02, 0, 0.39], [0, 0.45, 0], [0.16, 0, -0.34]]}, {"site": "S2", "mean": -0.06, "tensor": [[-0.07, -0.11, 0.29], [-0.63, -0.24, -0.47], [0.41, -0.47, 0.15]]}, {"site": "S3", "mean": -1.11, "tensor": [[-1.06, -0.01, 0.03], [0.52, -1.08, 0.48], [-0.22, -0.02, -1.19]]}], "infrared_active_frequencies_cm-1": [57, 59, 80, 83, 93, 93, 102, 108, 110, 124, 127, 134, 138, 139, 143, 159, 161, 174, 174, 181, 191, 192, 204, 219, 223, 227, 277, 283, 388, 439, 442, 482, 492, 494], "permittivity_that_each_adds": [0.09, 0.0, 0.02, 0.04, 0.18, 0.04, 0.0, 0.0, 0.11, 0.03, 0.05, 0.05, 0.31, 0.06, 0.0, 0.27, 0.23, 0.3, 0.05, 0.05, 0.13, 0.06, 0.06, 0.04, 0.04, 0.01, 0.02, 0.01, 0.01, 0.0, 0.0, 0.04, 0.03, 0.01], "other_optical_frequencies_cm-1": [39, 50, 62, 66, 68, 71, 74, 77, 78, 89, 101, 104, 105, 105, 110, 110, 127, 135, 137, 137, 139, 140, 147, 151, 158, 159, 159, 167, 184, 187, 207, 213, 218, 219, 223, 274, 277, 388, 390, 390, 439, 441, 480, 485, 487, 488, 492], "highest_polar_longitudinal_frequency_cm-1": 497}, "measured": ["The measured highest Raman-active phonon that isn't an LO mode is 488 cm⁻¹, by Raman spectroscopy, on a powder (Zhang, thesis, 2019).", "A measured frequency includes anharmonicity, which a harmonic one leaves out, and a mode that the measurement doesn't see can lie higher."], "ground_state": {"method": "r²SCAN", "program": "dft", "energy_above_hull_meV_per_atom": 0, "magnetic_order": "none"}, "notes_on_the_results": {"notes": ["Of the 2.32 that the ions add to the mean permittivity, 0.31 comes from the vibration at 138 cm⁻¹ (kinetic energy 77% Na and 23% S), 0.30 from that at 174 cm⁻¹ (52% Na and 48% S) and 0.27 from that at 159 cm⁻¹ (62% Na and 38% S). The lowest vibration that adds 0.1 or more is at 93 cm⁻¹ (59% S and 41% Na), and adds 0.18. The polar vibrations' mean frequency, weighted by what each adds and taken over inverse squares, is 141 cm⁻¹. That leaves out those under 80 cm⁻¹, which together add only 0.10.", "The lowest optical vibration's kinetic energy is 84% S and 16% Na, and the highest one's 100% S.", "The structure's symmetry forbids piezoelectricity."]}, "run_times": {"this_property": ["r²SCAN DFPT Γ-point phonons, permittivity and Born charges with their ground state (28 atoms, 24 k-points, further k-points of its own for the field's response): 77 s on 16 vCPUs (AMD EPYC)."]}}